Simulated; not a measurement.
{"formula": "MnPtO4", "space_group": "P2_1/c", "property": "band gap", "method": {"name": "HSE06, without phonons or spin–orbit coupling, but for the values that name the coupling", "program": "dft", "known_error": "In our tests on 44 magnetic insulators of 3d metals, HSE06 missed the measured gap, mostly an edge of absorption, by 0.7 eV on average, and was usually too wide."}, "notes": ["HSE06 can hold up moments and open a false gap in a compound that is really a metal, as many with one d electron or a mixed valence are.", "That is with the moments along c, and is only an estimate, since a magnet's band edges may be other states in the two methods.", "Coordinates of k are in the reciprocal axes of the conventional cell.", "The remaining notes are on the crystal's structure and ground state.", "r²SCAN+U can choose the wrong magnetic order, or give one to a crystal that really has none."], "structure": {"cell": {"a": 5.301, "b": 4.554, "c": 5.313, "beta": 110.84}, "sites": [["Mn", "2a", 0, 0, 0], ["Pt", "2d", 0.5, 0, 0.5], ["O", "4e", 0.1307, 0.1807, 0.3439], ["O", "4e", 0.3518, 0.6549, 0.6247]], "relaxed_in": "r²SCAN+U (U = 1.7 eV on Mn)", "starting_structure": "a calculated one from the Alexandria database"}, "values": {"band_gap_eV": 1.5, "gap_type": "indirect", "valence_top_at": "zone-boundary point k = (0.5, 0.5, −0.5)", "conduction_bottom_at": "Γ", "least_direct_gap_eV": 1.78, "least_direct_gap_at": "zone-boundary point k = (0.5, 0.5, −0.5)", "band_gap_with_spin_orbit_eV": 1.41, "sizes_of_the_largest_moments_within_atomic_spheres_μB": {"Mn": 2.59}}, "ground_state": {"method": "r²SCAN+U", "program": "dft", "energy_above_hull_meV_per_atom": 6, "band_gap_eV": 0.48, "band_gap_with_spin_orbit_eV": 0.39, "magnetic_order": "antiferromagnetic"}, "notes_on_the_results": {"notes": ["The gap with spin–orbit coupling is HSE06's, less the 0.09 eV that the coupling takes from the gap in r²SCAN+U on this structure."]}, "run_times": {"this_property": ["HSE06 single point with band energies (12 atoms, 64 k-points, bands at 4 k-points, spin-polarised): 33 s on 16 vCPUs (AMD EPYC)."]}}